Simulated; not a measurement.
{"what": "The least recoil energy that knocks TiO off a surface, as in sputtering and in the ion step of plasma atomic layer etching", "surface": "bare TiN(100), then modified (N replaced by O: 1 in the cell, or 1.4 per nm²)", "kick": "It's given to the group TiO, led by its Ti, with ligands that it shared with its neighbours, along the outward normal. All its atoms get the same velocity, whereas a real collision usually hits one. Of a recoil of the Ti alone, only 75% would be the motion of the group as a whole, so its threshold could be quite different.", "series": "Other records change the material, its ending, the modifier, its coverage, the kicked atoms or the angle.", "method": "Born–Oppenheimer molecular dynamics in plane-wave PAW DFT, with r²SCAN in VASP, a cutoff of 400 eV and no dipole correction. It has a shifted 2×2 mesh, Gaussian smearing of 0.2 eV, whose free energy it follows, and the PAW files N, O and Ti_pv.", "search": "The kicked atoms are given one common velocity, and the rest start still, at 0 K. Velocity Verlet moves them on VASP's forces, with no thermostat and a time step that keeps each move under about 0.1 Å. As bonds stretch, the electrons are solved again from spin-polarised starts, and a lower state is taken. A trial near the threshold then goes back to about where that state became the lower. The energy that it still gains is added to the outward motion of the kicked atoms and their ligands. A trial ends once the leading atom has turned back, or has come clear, with whatever it carries, by 2.5 Å more than the covalent radii's sum and at least 4 Å, or by 0.8 Å less once it's over the whole slab and pulled by under 0.2 eV/Å. One that does neither in 1.6 ps or 700 steps, or that nears the slab's next image, counts as not leaving. One that is clear counts as leaving if it has energy to spare. That is its kinetic energy along the normal, less the binding that remains and the numerical drift of the total energy, of which a hot molecule, or one with atoms that weren't kicked, is charged only its rise's share. The binding comes from the slab and the fragment calculated apart, each neutral and as it stands. Kicks are tried until one that takes it off and one that doesn't lie within 6%. That assumes that a stronger kick never does less, which can fail where the atom runs into others or can take them with it. Where that seemed likely, a weaker kick was tried too.", "limits": "This is one site and one direction, and counts only the first flight. What leaves is taken to be neutral, and the electrons stay in their lowest state that was found. Their total spin is free to change, which a real flight may be too quick for, and would then cost more. There are no vibrations, which would spread the threshold, and no spin–orbit coupling, which would lower it for a heavy open-shell atom. It isn't the ion energy at which sputtering begins, since an ion passes on only part of its energy, and that has to be turned outwards.", "check_against_measurements": "Three thresholds in r²SCAN were checked against electron-beam damage. A threshold's largest part is the energy to free an atom, which was checked by 24 elements' cohesive energies, without zero-point or spin–orbit terms. In r²SCAN those are a mean of 0.36 eV (6%) off, and the differences between elements 0.51 eV (25%), of which 94% have the right sign. The three thresholds meet the marks that were set beforehand, and those differences miss theirs, of 20%. Neither check has a surface of this sort, so it's unchecked.", "slab": "Ti₃₂N₃₁O, over 71 Å². The slab was cut from the bulk crystal, with 4 atomic layers. The lowest 2 are held at the bulk's places. The modified layer is the lowest, in r²SCAN+rVV10 in our DFT code, of those that learned potentials proposed after 6,695 trial structures. A plasma leaves a layer that is less ordered, and often thicker. Its lattice is r²SCAN+rVV10's, from our DFT code. Its free atoms were relaxed in r²SCAN in VASP, to a largest force of 0.03 eV/Å.", "threshold_in_r²SCAN": {"eV": 10.7, "between_eV": [10.59, 11.17], "found": "where the spare energy vanishes, by interpolation", "the_Ti_leaves_just_above_it_as": "TiO", "ratio_to_the_frozen_removal_energy": 0.85}, "the_kicked_atoms": {"about": "In r²SCAN, before the kick. Bonds are judged by distance, up to 1.25 times the covalent radii's sum, but none is counted between a compound's cations, and only one for an H on a non-metal. Bader's charges scatter by about 0.1 e between like atoms.", "kicked_mass_Da": 63.9, "depth_of_the_Ti_under_the_highest_atom_Å": 0.2, "bonds_to_the_rest_Å": {"Ti–N": [2.02, 2.04, 2.1, 2.1], "O–Ti": [2.16, 2.22, 2.22, 2.22]}, "bonds_within_the_group_Å": {"Ti–O": [2.22]}, "Bader_charges_e": {"the_kicked_Ti": 1.76, "the_whole_group": 0.34, "mean_of_the_atoms_that_hold_it": {"N": -1.75, "Ti": 1.76}}}, "frozen_removal_energy": {"about": "The energy to take the kicked atoms far away with every atom frozen, theirs and the slab's, as single points on the r²SCAN structure. The slab and the free atoms are each neutral, and each the lowest that a few starting spins led to. The other methods start from r²SCAN's electronic states, and only rVV10 has long-range dispersion. Nothing relaxes, so it's more than a desorption energy.", "eV": {"r²SCAN": 12.49, "r²SCAN+rVV10": 12.9, "PBEsol": 13.26, "RPBE": 10.86}, "the_methods": "agree that it costs energy", "spread_eV": 2.4, "spread_%_of_r²SCAN's": 19.2, "moments_in_r²SCAN_μB": {"free TiO": 2, "the slab that is left": 0.0}}, "trials_in_r²SCAN": [{"kick_eV": 10.59, "outcome": "TiO comes clear, but would fall back", "after_fs": 244, "steps_calculated": 98, "highest_rise_of_the_group's_centre_Å": 4.42, "kinetic_energy_along_the_normal_eV": 0.08, "binding_that_remains_eV": 0.14, "spare_eV": -0.08, "drift_of_the_total_energy_%_of_the_kick": 0.5}, {"kick_eV": 11.17, "outcome": "TiO leaves", "after_fs": 165, "steps_calculated": 70, "highest_rise_of_the_group's_centre_Å": 4.4, "kinetic_energy_along_the_normal_eV": 0.68, "binding_that_remains_eV": 0.09, "spare_eV": 0.58, "gained_by_changes_of_spin_state_eV": 0.07, "drift_of_the_total_energy_%_of_the_kick": 0.1}, {"kick_eV": 17.78, "outcome": "TiO leaves", "after_fs": 78, "steps_calculated": 50, "highest_rise_of_the_group's_centre_Å": 4.31, "kinetic_energy_along_the_normal_eV": 7.07, "binding_that_remains_eV": 0.18, "spare_eV": 6.88, "gained_by_changes_of_spin_state_eV": 0.27, "drift_of_the_total_energy_%_of_the_kick": 0.1}], "the_slowest_flight_that_left": {"about": "In r²SCAN, after the kick of 11.17 eV. The rise, the kinetic energy and the pull are along the normal, for the centre of mass of the kicked atoms with any ligands that hung on them, less any that have broken away. Their moment is that within the PAW spheres, which hold only part of it.", "columns": ["fs", "rise_Å", "kinetic_energy_eV", "the_cell's_potential_energy_eV", "pull_back_eV_per_Å", "moment_μB"], "rows": [[9.22, 0.52, 9.84, 1.31, 2.91, 0.74], [19.4, 1.05, 7.94, 3.06, 4.29, 1.07], [30.78, 1.56, 5.46, 5.07, 5.13, 1.36], [44.48, 2.05, 3.34, 6.49, 3.21, 1.21], [60.38, 2.51, 2.33, 7.82, 1.81, 1.2], [82.83, 3.04, 1.38, 8.75, 1.34, 1.38], [109.96, 3.54, 1.01, 9.25, 0.69, 1.36], [139.62, 4.03, 0.8, 8.9, 0.26, 1.21]], "hardest_pull_eV_per_Å": 5.13, "at_a_rise_of_Å": 1.56, "as_TiO_comes_clear": {"angle_from_the_normal_deg": 22, "kinetic_energy_of_its_sideways_motion_eV": 0.11, "kinetic_energy_of_its_rotation_and_vibration_eV": 0.51, "kinetic_energy_of_the_slab_eV": 0.71, "largest_move_of_an_atom_of_the_slab_Å": 0.25}}, "tests_of_the_method": {"The frozen removal energy in r²SCAN on a shifted 4×4 mesh": {"eV": 12.65, "difference_eV": 0.16, "difference_%": 1.3}}, "structure": {"about": "In Å, with atoms counted from 0.", "cell": [[8.449, 0.0, 0.0], [0.0, 8.449, 0.0], [0.0, 0.0, 20.4]], "symbols": ["Ti", "Ti", "Ti", "Ti", "Ti", "Ti", "Ti", "Ti", "N", "N", "N", "N", "N", "N", "N", "N", "Ti", "Ti", "Ti", "Ti", "Ti", "Ti", "Ti", "Ti", "N", "N", "N", "N", "N", "N", "N", "N", "Ti", "Ti", "Ti", "Ti", "Ti", "Ti", "Ti", "Ti", "N", "N", "N", "N", "N", "N", "N", "N", "Ti", "Ti", "Ti", "Ti", "Ti", "Ti", "Ti", "Ti", "N", "N", "N", "N", "N", "N", "N", "O"], "positions": [[2.112, 4.224, 2.0], [4.224, 6.336, 2.0], [2.112, 0.0, 2.0], [4.224, 2.112, 2.0], [6.336, 4.224, 2.0], [0.0, 6.336, 2.0], [6.336, 0.0, 2.0], [0.0, 2.112, 2.0], [4.224, 4.224, 2.0], [6.336, 6.336, 2.0], [4.224, 0.0, 2.0], [6.336, 2.112, 2.0], [0.0, 4.224, 2.0], [2.112, 6.336, 2.0], [0.0, 0.0, 2.0], [2.112, 2.112, 2.0], [4.224, 4.224, 4.112], [6.336, 6.336, 4.112], [4.224, 0.0, 4.112], [6.336, 2.112, 4.112], [0.0, 4.224, 4.112], [2.112, 6.336, 4.112], [0.0, 0.0, 4.112], [2.112, 2.112, 4.112], [6.336, 4.224, 4.112], [0.0, 6.336, 4.112], [6.336, 0.0, 4.112], [0.0, 2.112, 4.112], [2.112, 4.224, 4.112], [4.224, 6.336, 4.112], [2.112, 0.0, 4.112], [4.224, 2.112, 4.112], [6.337, 4.224, 6.312], [-0.019, 6.356, 6.281], [6.337, 0.0, 6.192], [-0.019, 2.093, 6.281], [2.112, 4.224, 6.259], [4.243, 6.356, 6.281], [2.112, 0.0, 6.312], [4.244, 2.093, 6.281], [0.006, 4.224, 6.262], [2.112, 6.331, 6.262], [-0.005, 0.0, 6.261], [2.112, 2.118, 6.262], [4.218, 4.224, 6.262], [6.337, 6.342, 6.261], [4.23, 0.0, 6.261], [6.337, 2.107, 6.261], [0.031, 4.225, 8.297], [2.112, 6.306, 8.297], [0.107, 0.0, 8.295], [2.112, 2.143, 8.297], [4.193, 4.225, 8.297], [6.337, 6.228, 8.294], [4.118, 0.0, 8.295], [6.337, 2.221, 8.294], [2.112, 0.0, 8.492], [4.243, 2.094, 8.466], [8.43, 2.094, 8.466], [6.337, 4.224, 8.491], [-0.019, -2.094, 8.466], [4.243, 6.355, 8.467], [2.112, 4.225, 8.47], [-2.112, 0.0, 8.351]], "held_atoms": [0, 1, 2, 3, 4, 5, 6, 7, 8, 9, 10, 11, 12, 13, 14, 15, 16, 17, 18, 19, 20, 21, 22, 23, 24, 25, 26, 27, 28, 29, 30, 31], "kicked_atoms": [50, 63], "direction_of_the_kick": [0, 0, 1], "moves_of_over_0.2_Å_by_the_end_of_the_trial_at_11.17_eV": {"Ti 50": [-0.87, 0.0, 4.72], "N 56": [0.18, 0.0, -0.18], "N 62": [0.02, 0.0, 0.2], "O 63": [0.35, 0.0, 3.47]}}, "run_times": ["r²SCAN relaxation in VASP (64 atoms): 749 s on 32 vCPUs (AMD EPYC).", "single point in VASP (r²SCAN), 7 runs (62 to 64 atoms): 181 to 606 s each on 32 vCPUs (AMD EPYC, Intel Xeon).", "single points of a free atom or molecule in VASP, in several spin states (r²SCAN), 4 runs (2 atoms): 164 to 400 s each on 16 vCPUs (AMD EPYC, Intel Xeon).", "a leg of a r²SCAN trajectory in VASP, 10 runs (64 atoms): 1,897 to 4,834 s each on 32 vCPUs (AMD EPYC, Intel Xeon).", "single points in VASP (r²SCAN, r²SCAN+rVV10, PBEsol, RPBE), 2 runs (62 to 64 atoms): 180 to 300 s each on 32 vCPUs (AMD EPYC).", "single points of a free atom or molecule in VASP, in several spin states (r²SCAN, r²SCAN+rVV10, PBEsol, RPBE) (2 atoms): 722 s on 16 vCPUs (AMD EPYC).", "r²SCAN single point in VASP, with Bader's charges by critic2 (64 atoms): 191 s on 32 vCPUs (Intel Xeon)."]}